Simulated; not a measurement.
{"formula": "K2NaBP2", "space_group": "C2/m", "property": "Seebeck coefficient against doping and temperature", "of": {"carriers": "holes"}, "method": {"name": "Boltzmann equation at a constant relaxation time, on r²SCAN's bands with spin–orbit coupling and without rVV10", "program": "The DFT code and BoltzTraP2 26.3.1", "known_error": "In our only tests with gaps over 1 eV in r²SCAN, on three oxides and TiCoSb, whose gaps reach 2.2 eV, it fell short of all 14 measured coefficients, typically by a third. Our checks add no k-points between the lines that a note describes, so a value can occasionally be off by several times what they show, above all where many bands cross near an edge, as in a supercell."}, "notes": ["Each mass is that of one parabolic band with as many holes and the same conductivity or Seebeck coefficient.", "While one sign of carrier conducts, the coefficient depends on how the relaxation time changes with energy, and not on its length. The second set of values has scattering in proportion to the density of states, which in doped crystals missed measurements by more, nearly always falling short, and sometimes had the wrong sign.", "The highest power factor is sought among the dopings of 10¹⁷ to 10²¹ per cm³ that give the coefficient the carriers' own sign, and leave the Fermi level within 0.5 eV of the gap.", "Doping only moves the Fermi level in the static crystal's bands, which is crude at 10²¹ per cm³. Phonon drag and polarons are left out, and whether the crystal can be so doped or so heated isn't calculated.", "The remaining notes are on the crystal's structure and ground state.", "The gap in r²SCAN+rVV10 is typically 20 to 30% too narrow, by our tests."], "caution": "Some of these results are doubtful; see the notes after them.", "structure": {"cell": {"a": 12.406, "b": 4.959, "c": 12.019, "beta": 120.44}, "sites": [["K", "4i", 0.3234, 0, 0.4086], ["K", "4i", 0.4844, 0, 0.8227], ["Na", "4i", 0.2022, 0, 0.8669], ["B", "2a", 0, 0, 0], ["B", "2c", 0, 0, 0.5], ["P", "4i", 0.0323, 0, 0.3722], ["P", "4i", 0.1654, 0, 0.0896]], "relaxed_in": "r²SCAN+rVV10", "starting_structure": "a measured one from the Crystallography Open Database"}, "values": {"net_doping_per_cm3": [1e+18, 1e+19, 1e+20, 1e+21], "seebeck_coefficient_microvolt_per_K": {"300 K": [617, 419, 229, 61], "600 K": [693, 495, 298, 110], "900 K": [734, 535, 338, 146]}, "seebeck_coefficient_with_scattering_by_density_of_states_microvolt_per_K": {"300 K": [558, 361, 180, 66], "600 K": [662, 464, 270, 88], "900 K": [702, 504, 306, 111]}, "seebeck_coefficient_by_axis_microvolt_per_K": {"best conducting": {"300 K": [631, 434, 242, 60], "600 K": [694, 496, 297, 96], "900 K": [722, 523, 325, 124]}, "second": {"300 K": [553, 355, 160, 52], "600 K": [671, 473, 284, 207], "900 K": [799, 602, 410, 252]}, "third": {"300 K": [569, 371, 177, 95], "600 K": [728, 530, 340, 202], "900 K": [797, 598, 402, 220]}}, "conductivity_over_relaxation_time_1e18_per_ohm_m_s": {"300 K": [0.015, 0.15, 1.4, 11], "600 K": [0.012, 0.12, 1.2, 11], "900 K": [0.011, 0.11, 1.1, 9.4]}, "conductivity_over_relaxation_time_by_axis_1e18_per_ohm_m_s": {"best conducting": {"300 K": [0.036, 0.36, 3.6, 32], "600 K": [0.032, 0.32, 3.2, 28], "900 K": [0.027, 0.27, 2.7, 23]}, "second": {"300 K": [0.0063, 0.062, 0.52, 1.5], "600 K": [0.0034, 0.034, 0.31, 2.5], "900 K": [0.0032, 0.032, 0.32, 3.5]}, "third": {"300 K": [0.0022, 0.022, 0.19, 0.66], "600 K": [0.0016, 0.016, 0.15, 1.4], "900 K": [0.0018, 0.018, 0.18, 1.8]}}, "undoped_seebeck_coefficient_microvolt_per_K": {"900 K": -95}, "undoped_seebeck_coefficient_with_scattering_by_density_of_states_microvolt_per_K": {"900 K": 46}, "undoped_seebeck_coefficient_by_axis_microvolt_per_K": {"best conducting": {"900 K": 483}, "second": {"900 K": -942}, "third": {"900 K": -712}}, "undoped_conductivity_over_relaxation_time_1e18_per_ohm_m_s": {"900 K": 1.6e-05}, "undoped_conductivity_over_relaxation_time_by_axis_1e18_per_ohm_m_s": {"best conducting": {"900 K": 2.8e-05}, "second": {"900 K": 1.5e-05}, "third": {"900 K": 4.9e-06}}, "undoped_carriers_of_each_sign_per_cm3": {"900 K": 690000000000000.0}, "fermi_level_below_the_valence_band_top_eV": {"300 K": [-0.12, -0.06, 0.01, 0.12], "600 K": [-0.3, -0.18, -0.06, 0.11], "900 K": [-0.5, -0.32, -0.14, 0.08]}, "conductivity_mass_in_electron_masses": {"300 K": [1.9, 1.9, 2.0, 2.5], "600 K": [2.3, 2.3, 2.3, 2.7], "900 K": [2.6, 2.6, 2.7, 3.0]}, "seebeck_mass_in_electron_masses": {"300 K": [2.6, 2.6, 2.6, 2.1], "600 K": [2.4, 2.3, 2.3, 2.0], "900 K": [2.1, 2.1, 2.1, 2.0]}, "highest_power_factor_over_relaxation_time_1e10_W_per_m_K2_s": {"300 K": 8.7, "600 K": 15, "900 K": 21}, "doping_at_that_power_factor_per_cm3": {"300 K": 3e+20, "600 K": 4e+20, "900 K": 7e+20}, "seebeck_coefficient_at_that_power_factor_microvolt_per_K": {"300 K": 157, "600 K": 176, "900 K": 176}, "gap_of_these_bands_eV": 2.14}, "ground_state": {"method": "r²SCAN+rVV10", "program": "dft", "energy_above_hull_meV_per_atom": 0, "magnetic_order": "none"}, "notes_on_the_results": {"notes": ["The bands have a gap of 2.14 eV, against a gap of 2.14 eV without spin–orbit coupling.", "Within 0.3 eV of their top, the valence bands have maxima at the zone-boundary point k = (1, 0, 0) (one valley) and at the zone-boundary point k = (1, 0, 0) (one valley, 0.18 eV lower). Here k is in the reciprocal axes of the conventional cell. Valleys with a barrier of under 15 meV between them count as one. Where two bands cross, the interpolation can make the crossing look like a valley.", "The sums count the calculated bands' states within 1.2 eV of the band edges, with BoltzTraP2's limit on the Fermi function's argument (fd._FD_XMAX) set to 60. For the second set, our script finds the mean squared velocity at each energy in bins of 0.005 meV, on up to eight randomly shifted k-meshes.", "BoltzTraP2 interpolated the bands from 509 k-points that symmetry leaves distinct, and misses further points near the edges by about 1 meV. The crystal's lattice planes lie up to 10.4 Å apart, so each k-point near a band edge was put on a line of 12 across the zone, at right angles to those planes. As a check, the sums were repeated with lines of half as many, and with a Fourier series that is smoother from one line to the next, each time with other random shifts. That changes the given tables of Seebeck coefficients and conductivities by 1% or less, with a coefficient's size taken as at least 86 μV/K and at most 500.", "The undoped values hang on the gap, and the coefficient above all on the assumption that electrons and holes have the same relaxation time. At 900 K the two sets disagree even in its sign, so the bands alone don't settle it. At 900 K they hold only for a perfect crystal, since a real one's defects can outnumber so few carriers. At 300 and 600 K so few carriers cross the gap that they aren't given.", "The values without an axis are for grains of all orientations side by side. In so low a symmetry the axes are the conductivity's principal ones, which are found anew at each doping and temperature. It can conduct under 5% as well along the second and along the third as it does at best, so the coefficient there is of little use."]}, "run_times": {"this_property": ["r²SCAN single point, 2 runs (12 atoms): 12 s (30 k-points) and 17 s (144 k-points) on 4 vCPUs (AMD EPYC).", "r²SCAN single point with band energies (12 atoms, 30 k-points, bands at 52 k-points): 7 s on 16 vCPUs (AMD EPYC).", "r²SCAN single point with band energies, 2 runs (12 atoms, 30 k-points): 9 s (bands at 12 k-points) and 15 s (bands at 35 k-points) on 4 vCPUs (AMD EPYC).", "r²SCAN+SOC single point with band energies, 2 runs (12 atoms, 30 k-points): 14 s (bands at 43 k-points) and 46 s (bands at 190 k-points) on 16 vCPUs (AMD EPYC).", "r²SCAN+SOC single point with band energies, 2 runs (12 atoms, 30 k-points, bands at 161 k-points): 31 to 54 s each on 16 vCPUs (Intel Xeon).", "BoltzTraP2, band interpolation and Boltzmann transport, 3 runs (12 atoms, 9 bands): from 11 s (260 irreducible k-points) to 13 s (509 irreducible k-points) on 4 vCPUs (AMD EPYC), summing to 36 s.", "BoltzTraP2, band interpolation and search for valleys (12 atoms, 9 bands, 193 irreducible k-points): 2 s on 4 vCPUs (AMD EPYC).", "Together these used 47 vCPU-minutes."]}}